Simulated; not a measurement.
{"formula": "AgAlTe2", "space_group": "I-42d", "property": "second-order optical susceptibility", "method": {"name": "r²SCAN perturbation theory to third order, for the electrons at low frequency with the ions held, on the structure from r²SCAN+rVV10", "program": "The DFT code, with our own scripts for the figures over directions", "known_error": "The error of these figures isn't known, since our tests against measurement counted no such run."}, "notes": ["The response has local fields but no excitons, and keeps r²SCAN's own gap, which is about 1.7 eV on its k-mesh, though a mesh can miss the band edges.", "A direction in square brackets is a lattice vector's.", "The values leave out spin–orbit coupling.", "The remaining notes are on the crystal's structure and ground state.", "r²SCAN+rVV10 puts Cu's and Ag's filled d levels too high, so such a compound's gap is typically 0.6 to 1.1 eV too narrow, and can close.", "With spin–orbit coupling a gap in r²SCAN+rVV10 is usually too narrow, so it needn't be nearer the real one than the gap without."], "caution": "Some of these results are doubtful; see the notes after them.", "structure": {"cell": {"a": 6.346, "c": 12.017}, "sites": [["Ag", "4a", 0, 0, 0], ["Al", "4b", 0, 0, 0.5], ["Te", "8d", 0.2708, 0.25, 0.125]], "relaxed_in": "r²SCAN+rVV10", "starting_structure": "a measured one from the Crystallography Open Database"}, "values": {"powder_d_pm_per_V": null, "largest_d_with_pump_and_harmonic_polarised_alike_pm_per_V": null}, "ground_state": {"method": "r²SCAN+rVV10", "program": "dft", "energy_above_hull_meV_per_atom": 0, "magnetic_order": "none"}, "notes_on_the_results": {"notes": ["This run failed a check, so its figures are only in these notes, as calculated, and aren't given as values. The program's own bound on the numerical error of its third-order response, in r²SCAN, stayed over a quarter of the largest entry on the meshes that were tried.", "d = χ⁽²⁾/2 in pm/V, with x, y and z along a, b and c: d₁₄ = +45.5, and symmetry gives the rest.", "Kurtz and Perry's root mean square over orientations, as for a powder, is 38.4 pm/V. With the pump and its harmonic polarised alike, d reaches 52.5 pm/V, along [221].", "The electrons' refractive index at low frequency is 2.774 for light polarised across c and 2.737 along it. Miller's ratio, the powder's d over the cube of the mean susceptibility of 6.63, is 0.132 pm/V.", "The k-points, the basis and the real-space grids leave an error of up to about 43% of the largest entry of χ⁽²⁾. That is the program's own bound, whose part from the k-points was 2 to 25 times the true error in our tests."]}, "run_times": {"this_property": ["r²SCAN DFPT Raman tensors and χ⁽²⁾ with their ground state, 2 runs (8 atoms, 6×6×6 k-mesh for the field's response in a reduced basis): 16 min (4×4×4 k-mesh) and 19 min (5×5×5 k-mesh) on 16 vCPUs (AMD EPYC)."]}}